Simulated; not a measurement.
{"property": "binding energies and charge levels of a defect pair", "host": "bixbyite In₂O₃", "formula": "In2O3", "space_group": "Ia-3", "defect": "Mg on a site of In next to Si on a site of In", "symbol": "Mg_In–Si_In", "method": "The defects' values and the gaps are calculated by DFT, and not measured. The main ones are the hybrid HSE06's, with PBE0's and r²SCAN's beside them where those were obtained. The program is the DFT code (and for some runs version 0.2.0), a plane-wave PAW code, at 420 eV, with one mean-value k-point in each supercell. In every functional the cell is held at r²SCAN's lattice, and the host's sites and the distances between them are r²SCAN's. At each charge r²SCAN relaxed many starts in the small cell (sites, bonds made or broken, spins and random moves), and the best of those in the main cell. HSE06 then relaxed the best few at the charges that might be stable, with further starts where a carrier might settle on one atom. PBE0, whose gap is wider, relaxed HSE06's lowest states again. Charged cells have Kumagai and Oba's correction (Phys. Rev. B 89, 195205), by our own code, with the static permittivity. Band edges are the perfect crystal's in the same functional, a hybrid's from a coarse mesh plus r²SCAN's change to a fine one, and they aren't shifted to the measured gap. As a check of the size, r²SCAN's lowest structures were relaxed again in the large cell. There is no spin–orbit coupling, dispersion term or vibrational energy. Each run's spin is collinear and fixed. Open shells with no net spin were tried only on dangling bonds in a covalent crystal, or where some moments had turned over by themselves. Holes on separate anions were mostly tried only with parallel spins, so their net spin is undecided.", "known_error": "Against 60 measured levels of pairs, most of them in Si and none a deep one in an oxide, this method's HSE06 missed by 0.09 eV on average and by at most 0.42, so close levels or spins may be in the wrong order, and 14 of the 60 came out metastable or at or beyond a band's edge. Against 18 measured binding energies HSE06 missed by 0.21 eV on average and by at most 0.74, nearly always binding too strongly. Other functionals' values weren't checked against measurements. Levels in wide-gap oxides and nitrides are probably less sure, since they move with the share of exact exchange. The large cell moved about 95% of r²SCAN's levels and bindings by 0.09 eV or less, though it tends to move a layered host's further. Searching 61 defects again, with three times the random moves, found a lower state in HSE06 for 5 of them, by 0.2 to 0.5 eV, and at 7 of 183 stable charges.", "definitions": "The two parts are nearest neighbours of their kinds of site, and an interstitial lies beside its partner or on an atom beside it. A binding energy is the separate parts' energy less the pair's, so it's positive where they attract. At a fixed charge the parts share it in the cheapest way that their counted states allow, which may leave a hole (h⁺) or an electron (e⁻) to the crystal. At a given Fermi level each has its own stable charge, and electrons come and go at that level. A neutral defect is the lowest of its neutral state and its charged ones with their carriers given to the crystal, at the band's edge or self-trapped. Each charge has the lowest sites, shape and spin that were found for it, so a level may join states on unlike sites. Levels are thermodynamic. Stable charges, structures and unlabelled values are HSE06's. A level at or just beyond an edge is of a localised state, and may lie inside the real gap, above all where HSE06's is too narrow. Another functional's values are for the same charges, from its own valence band, and may lie outside its own gap. They're left out where no such state was obtained in it, or its lowest isn't counted. A state isn't counted if a carrier has over 30% of its weight spread on the far half of the atoms, so shallow, hydrogen-like levels are missing, and such a donor or acceptor shows as charged across the gap. Nor is one in which the host breaks down at an extreme charge, by joining its anions with more holes than the parts bring or by further atoms leaving their sites, though most that have a milder charge's shape do count, as do most pairs with v_O at +2. Such states weren't searched in full. A state's energy is its cell's less the perfect cell's, with its electrons exchanged at the valence band's top and no reservoir for its atoms. Its nearest atoms are in Å from its middle. An atom's moment is the spin in its share of the cell, which can be a neighbour's dangling bond's. A small v is a vacancy.", "notes_with_values_in_HSE06_unless_they_name_another_method": ["Some of these results are doubtful; see the notes after them."], "band_gap_eV": {"HSE06": 2.6, "PBE0": 3.3, "r2SCAN": 1.66}, "binding_energies": {"at_fixed_charge": [{"reaction": "Mg_In(+1) + Si_In(+1) → Mg_In–Si_In(+2)", "binding_eV": {"HSE06": 0.83, "PBE0": 0.84, "r2SCAN": 0.4, "r2SCAN_in_the_large_cell": 0.34}}, {"reaction": "Mg_In(0) + Si_In(+1) → Mg_In–Si_In(+1)", "binding_eV": {"HSE06": 0.67, "PBE0": 0.69, "r2SCAN": 0.45, "r2SCAN_in_the_large_cell": 0.42}}, {"reaction": "Mg_In(-1) + Si_In(+1) → Mg_In–Si_In(0)", "binding_eV": {"HSE06": 0.45, "PBE0": 0.46, "r2SCAN": 0.4, "r2SCAN_in_the_large_cell": 0.41}}], "by_fermi_level_in_HSE06": [{"fermi_level": "the host's own trapped hole's", "reaction": "Mg_In(+1) + Si_In(+1) → Mg_In–Si_In(+2)", "doubt": "Undecided, since in HSE06 it would move by -0.7 eV with the rearranged states that aren't counted.", "binding_eV": {"HSE06": 0.83}}, {"fermi_level": "mid-gap", "reaction": "Mg_In(-1) + Si_In(+1) → Mg_In–Si_In(0)", "binding_eV": {"HSE06": 0.45}}, {"fermi_level": "the conduction band's bottom", "reaction": "Mg_In(-1) + Si_In(+1) → Mg_In–Si_In(0)", "binding_eV": {"HSE06": 0.45}}], "between_neutral_defects_in_HSE06": {"binding_eV": {"HSE06": 2.29}, "with_their_carriers_in_the_crystal": ["Si_In(+1)"]}}, "stable_charges_in_HSE06": [2, 1, 0], "charge_transition_levels": [{"transition": "(+2/+1)", "above_valence_band_eV": {"HSE06": 0.51, "PBE0": 0.89, "r2SCAN": -0.1, "r2SCAN_in_the_large_cell": -0.12}, "below_conduction_band_in_HSE06_eV": 2.09}, {"transition": "(+1/0)", "above_valence_band_eV": {"HSE06": 0.98, "PBE0": 1.37, "r2SCAN": 0.27, "r2SCAN_in_the_large_cell": 0.22}, "below_conduction_band_in_HSE06_eV": 1.62}], "parts_alone": {"Mg_In": {"stable_charges_in_HSE06": [1, 0, -1], "charge_transition_levels": [{"transition": "(+1/0)", "above_valence_band_eV": {"HSE06": 0.36, "PBE0": 0.74, "r2SCAN": -0.05, "r2SCAN_in_the_large_cell": -0.04}, "below_conduction_band_in_HSE06_eV": 2.25}, {"transition": "(0/-1)", "above_valence_band_eV": {"HSE06": 0.76, "PBE0": 1.14, "r2SCAN": 0.22, "r2SCAN_in_the_large_cell": 0.22}, "below_conduction_band_in_HSE06_eV": 1.84}]}, "Si_In": {"stable_charges_in_HSE06": [1], "charge_transition_levels": []}}, "states": [{"method": "HSE06", "charge": 2, "stable_for_fermi_levels_eV": [0.0, 0.51], "net_spin_μB": 2, "structure": "One Si lies 0.43 Å from a 6-fold site of In, with 4 O at 1.65 to 1.67 Å. One Mg lies on a 6-fold site of In, with 5 O at 2.01 to 2.14 Å. Those two atoms are 3.95 Å apart. Of the host's other atoms, these have drawn apart: In–O from 2.14 to 2.90 Å. Its largest moments, in μB, are 0.87 on O, 0.60 on O and 0.44 on O.", "energy_eV": {"HSE06": 8637.745}, "of_which_Kumagai_Oba_correction_eV": 0.203, "nearest_atoms": ["Si -1.38 0.00 -1.41", "Mg 1.38 0.00 1.41", "O -0.46 -0.99 -0.47", "O -2.43 -0.90 -2.33", "O -2.32 0.85 -0.33", "O -0.52 1.03 -2.42", "O 2.65 1.27 2.32", "O 2.13 -1.49 2.65", "O 2.46 -1.04 -0.06", "O 0.48 1.48 0.16", "O -0.13 0.84 2.68", "O 0.27 -1.67 -2.51"], "next_state_found": {"method": "HSE06", "higher_by_eV": {"HSE06": 0.21}, "net_spin_μB": 2, "structure": "One Mg lies on a 6-fold site of In, with 5 O at 2.05 to 2.17 Å. One Si lies 0.39 Å from a 6-fold site of In, with 4 O at 1.65 to 1.68 Å. Those two atoms are 4.26 Å apart. Its largest moments, in μB, are 0.75 on O, 0.67 on O and 0.35 on O."}}, {"method": "HSE06", "charge": 1, "stable_for_fermi_levels_eV": [0.51, 0.98], "net_spin_μB": 1, "structure": "One Si lies 0.34 Å from a 6-fold site of In, with 4 O at 1.66 to 1.69 Å. One Mg lies on a 6-fold site of In, with 6 O at 2.06 to 2.62 Å. Those two atoms are 3.71 Å apart. Its largest moments, in μB, are 0.86 on O.", "energy_eV": {"HSE06": 8638.259}, "of_which_Kumagai_Oba_correction_eV": -0.043, "nearest_atoms": ["Si -1.32 -0.04 -1.30", "Mg 1.32 0.04 1.30", "O -0.53 -1.02 -0.21", "O -2.39 -0.88 -2.28", "O -0.49 1.04 -2.27", "O -2.34 0.88 -0.31", "O 2.64 1.34 2.20", "O 2.15 -1.40 2.55", "O 2.47 -0.94 -0.18", "O 0.48 1.59 0.11", "O -0.13 0.94 2.62", "O 0.34 -1.60 -2.73"], "next_state_found": {"method": "HSE06", "higher_by_eV": {"HSE06": 0.07}, "net_spin_μB": 1, "structure": "One Si lies 0.42 Å from a 6-fold site of In, with 4 O at 1.65 to 1.68 Å. One Mg lies on a 6-fold site of In, with 5 O at 2.06 to 2.18 Å. Those two atoms are 4.21 Å apart. Its largest moments, in μB, are 0.57 on O and 0.41 on O."}}, {"method": "HSE06", "charge": 0, "stable_for_fermi_levels_eV": [0.98, 2.6], "net_spin_μB": 0, "structure": "One Si lies on a 6-fold site of In, with 4 O at 1.66 to 1.69 Å. One Mg lies on a 6-fold site of In, with 5 O at 2.06 to 2.19 Å. Those two atoms are 3.99 Å apart.", "energy_eV": {"HSE06": 8639.241}, "of_which_Kumagai_Oba_correction_eV": 0, "nearest_atoms": ["Si 0.08 -1.51 1.30", "Mg -0.08 1.51 -1.30", "O 0.93 -0.56 0.23", "O -1.00 -2.39 0.34", "O -0.99 -0.61 2.25", "O 0.86 -2.53 2.41", "O -1.02 -0.10 -2.19", "O -1.18 2.66 -2.68", "O -1.55 2.20 0.07", "O 1.18 2.47 0.12", "O 1.55 2.16 -2.61", "O 1.73 0.17 2.71", "O 1.73 -3.18 -0.14"], "next_state_found": {"method": "HSE06", "higher_by_eV": {"HSE06": 0.04}, "net_spin_μB": 0, "structure": "One Mg lies on a 6-fold site of In, with 6 O at 2.07 to 2.47 Å. One Si lies on a 6-fold site of In, with 6 O at 1.80 to 1.92 Å. Those two atoms are 3.33 Å apart."}}], "search": {"charges_tried": [-2, -1, 0, 1, 2], "r2SCAN_relaxations_in_the_small_cell": 243, "r2SCAN_relaxations_in_the_main_cell": 32, "HSE06_relaxations": 20}, "host_crystal": {"lattice": "relaxed in r²SCAN", "primitive_cell_Å": ["5.0785 5.0785 5.0785", "5.0785 -5.0785 -5.0785", "-5.0785 5.0785 -5.0785"], "atoms_Å": ["In 0.0000 0.0000 0.0000", "In 0.0000 5.0785 0.0000", "In 0.0000 0.0000 -5.0785", "In 5.0785 0.0000 0.0000", "In -2.1945 5.0785 -2.5393", "In 7.2731 0.0000 -2.5393", "In 2.1945 0.0000 -2.5393", "In 2.8840 5.0785 -2.5393", "In 2.5393 2.8840 0.0000", "In 2.5393 2.1945 -5.0785", "In 7.6178 2.1945 0.0000", "In -2.5393 2.8840 -5.0785", "In 0.0000 2.5393 -7.2731", "In 5.0785 2.5393 2.1945", "In 5.0785 2.5393 -2.8840", "In 0.0000 2.5393 -2.1945", "O 0.9685 1.4232 -3.7361", "O 4.1100 3.6553 -1.3424", "O -0.9685 3.6553 -3.7361", "O 6.0471 1.4232 -1.3424", "O 0.9685 8.7339 -1.3424", "O 4.1100 -3.6553 -3.7361", "O -0.9685 6.5017 -1.3424", "O 6.0471 -1.4232 -3.7361", "O 1.3424 6.0471 -3.6553", "O 3.7361 -0.9685 -1.4232", "O 1.3424 4.1100 -1.4232", "O 3.7361 0.9685 -3.6553", "O 3.7361 6.0471 3.6553", "O 1.3424 -0.9685 -8.7339", "O 3.7361 4.1100 1.4232", "O 1.3424 0.9685 -6.5017", "O 1.4232 6.4210 0.9685", "O 3.6553 -1.3424 -6.0471", "O 3.6553 6.4210 -0.9685", "O 1.4232 -1.3424 -4.1100", "O 3.6553 3.7361 -4.1100", "O 1.4232 1.3424 -0.9685", "O 1.4232 3.7361 -6.0471", "O 3.6553 1.3424 0.9685"], "static_permittivity_in_r2SCAN_xx_yy_zz": [10.5, 10.5, 10.5], "supercells": {"small": {"atoms": 80, "nearest_image_Å": 10.2}, "main": {"atoms": 160, "nearest_image_Å": 14.4, "matrix": [[-1, 1, 0], [-1, -1, -2], [-1, -2, -1]], "k_point": [-0.02, 0.52, -0.25]}, "large": {"atoms": 320, "nearest_image_Å": 17.6}}}, "notes_on_the_results": {"notes_with_values_in_HSE06_unless_they_name_another_method": ["Mg_In–Si_In(+2) has a state in which atoms of the host have joined or left their sites to take the further holes, which isn't counted. It would lie under the less positive charges for a Fermi level below 1.23 eV. The state that is given lies 0.97 eV above it.", "Mg_In(+1) has a state in which atoms of the host have joined or left their sites to take the further holes, which isn't counted. It would lie under the less positive charges for a Fermi level below 1.19 eV. The state that is given lies 1.26 eV above it.", "Mg_In(+2) has a state in which atoms of the host have joined or left their sites to take the further holes, which isn't counted. It would lie under the less positive charges for a Fermi level below 0.95 eV.", "In HSE06 the host traps a hole by itself, 0.11 eV from the band's edge, so a further one that a defect holds no more than 0.05 eV deeper isn't counted."]}, "run_times": ["search of many r²SCAN relaxations, four at a time, in the small cell, 8 runs (80 atoms): 761 to 1,608 s each on 16 vCPUs (AMD EPYC).", "r²SCAN relaxation, in the main cell, 33 runs: 64 to 398 s each on 8 vCPUs (AMD EPYC, Intel Xeon).", "HSE06 band edges, in the primitive cell (40 atoms): 15 s on 32 vCPUs (AMD EPYC).", "r²SCAN band edges, in the primitive cell, 2 runs (40 atoms): 7 to 12 s each on 32 vCPUs (AMD EPYC).", "HSE06 relaxation, in the main cell, 21 runs: 6 to 26 s each on one H100.", "r²SCAN relaxation, in the large cell: 54 s on 32 vCPUs (AMD EPYC).", "r²SCAN relaxation, in the large cell, 3 runs: 6 to 15 s each on one H100.", "PBE0 relaxation, in the main cell, 4 runs: 6 to 11 s each on one H100.", "PBE0 band edges, in the primitive cell (40 atoms): 12 s on 32 vCPUs (AMD EPYC)."]}